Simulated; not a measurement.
{"film": "amorphous In–Ga–Zn oxide (In:Ga:Zn = 2:1:2)", "defect": "an oxygen vacancy", "method": "Plane-wave PAW DFT in VASP 6.6.1, with the potentials In_d, Ga_d_GW, Zn, O and H, at 450 eV, in a periodic amorphous cell of about 72 metal atoms, made self-consistent at the one k-point (¼, ¼, ¼). Each run begins with a rough one in PBEsol, which in a charged cell gives a BRMIX warning, as it starts from neutral atoms. Every run is a single point at a structure that r²SCAN relaxed in our DFT code, in a cell that a learned potential had quenched. A defect's structure is a minimum from a search about one site. It needn't be the lowest there, nor its charge the stable one. The cell has one defect for about 100 O, and a uniform background cancels any charge. Its O are matched to the perfect film's by the least movement, which also names any vacant site, and a distance from the defect is from the nearest of that site and its H. r²SCAN and LAK are meta-GGAs, and HSE06 is a screened hybrid. A shift is a core electron's binding energy, as XPS sees it, less its element's mean in the perfect cell. An initial-state shift has no hole, and is that of the depth of r²SCAN's 1s level, for the metals too. A shift with the hole comes from the cost in total energy of taking an electron from one atom's O 1s, In 3d, Ga 2p or Zn 2p shell and out of the cell, while the valence electrons relax, without spin, and the atoms and the other core electrons are held. That cost less the 1s level's depth is set against its mean over eight O, or two atoms of that metal, drawn at random from the perfect cell, and the difference is added to the initial-state shift. A defect's cell is aligned with the perfect one on the levels of the half of the atoms that lie furthest from the defect. The atoms described are any hydroxyl's O, the nearest metal to any H on metal and, where electrons are trapped, the nearby metal or pair of metals whose spheres gain most s electrons in r²SCAN. Beside an H, those must also match the metals that hold the electrons in our DFT code. If that leaves no O or no metal, the most changed one is added, which is that within 4 Å whose 1s level the defect moves most, up or down. In, Ga and Zn count as bonded to O within 2.65, 2.35 and 2.5 Å, and to H within 2.45, 2.2 and 2.25, and H to O within 1.3.", "film's_making": "The film is modelled by 7 cubic, periodic and stoichiometric cells of 161 atoms, with no surface and no hydrogen of their own. A learned potential cooled each from a melt, at 10 K/ps from 1,900 to 700 K, at no pressure. 1 more of this film's cells was dropped for beginning to crystallise. r²SCAN relaxed the cells to zero pressure, though a cube keeps a shear stress of about 1 GPa, and aged them: it put a vacancy (neutral, and +2) or a proton at each O, or a hydride beside each metal atom, relaxed, undid that and relaxed again, and kept any form that was over 0.04 eV lower with no O–O or metal–metal bond. A wider search can still find lower ones. A sputtered or ALD film isn't made so, and its structure may differ.", "known_errors": "An initial-state shift can have the wrong sign beside a defect: in our first 450 or so defects, r²SCAN's hole added 0.4 to 1.0 eV at a hydroxyl, and took 0.3 to 1.0 eV from a metal with trapped electrons, 0.2 ± 0.1 from a hydride's metal and 0.1 ± 0.2 from an O beside a vacancy. Beside a charged defect that was alone, with no free carriers, the shifts would be roughly 0.2 eV higher for each positive charge and lower for each negative one, which can be 100% of them, and that isn't added. The few drawn atoms leave the zero of the shifts with a hole unsure by about 0.04 eV, or 8% of a shift of 0.5 eV. In five defects' cells, a cutoff of 600 eV or four k-points moved r²SCAN's shifts by at most 0.01 eV, or 2% of their mean size. Between gases, such shifts were within about 5% of those of PySCF with all electrons, though each metal had only two or three gases. No larger cell was tried, and no second code has repeated a film.", "lab_check": "Against hydroxyls' measured O 1s shifts in eight crystalline hydroxides and oxyhydroxides, r²SCAN's were 14% (0.16 eV) off on average, mostly too small, which passes our bar of 25%. LAK's and HSE06's were 12% off. In amorphous InGaZnO₄, ZnGa₂O₄ and ZnAl₂O₄, seven separations of O 1s from a metal's line, less the same in that metal's own oxide, were 92% (0.23 eV) off in r²SCAN, which misses that bar, though the sources themselves scatter by 0.1 to 0.3 eV. The shifts of metal–metal bonds in GaSe and InSe had the right sign and were 33% too small, but are too few for a test. No shift at a vacancy or a hydride was checked.", "series": "XPS shifts: oxygen vacancies in amorphous In–Ga–Zn oxide (In:Ga:Zn = 2:1:2)", "cell": {"name": "cell 5, site 157", "atoms_with_no_defect": "In28 Ga14 Zn28 O91", "side_Å": 12.76, "film's_density_g/cm³": 6.03}, "charge": "+2", "metals_about_the_vacant_site_in_the_perfect_film": "InGaZn", "atoms_within_4_Å_of_the_defect_or_described_below,_by_their_numbers_in_this_cell,_xyz_in_Å": "the vacant site: 0.00 0.00 0.00; O 120: 0.14 1.45 -0.83; Ga 36: 1.33 1.20 0.59; Zn 47: -0.91 -0.63 1.65; O 156: 1.00 -0.09 1.90; In 1: -0.64 0.49 -2.48; O 106: -1.71 -2.06 0.69; O 102: -2.07 0.96 1.69; O 93: 0.65 2.77 1.36; O 97: -1.91 -1.08 -2.28; O 110: 3.00 1.23 -0.07; Ga 34: -1.18 2.59 1.57; Ga 32: -2.72 -1.69 -0.75; O 107: 1.23 -3.01 1.17; Zn 58: 2.39 -1.63 2.01; Zn 65: 2.16 -2.86 -0.59; O 155: 3.39 -1.58 0.18; In 3: -0.34 3.58 -1.30; O 146: 0.85 -0.09 -3.75; O 78: -1.18 -1.00 3.53; O 142: 1.55 -2.64 -2.37; O 87: -1.81 2.27 -2.59; Zn 62: 3.82 -0.21 -1.09; O 139: -2.05 3.41 0.12", "about_this_form": ["A wider search in r²SCAN has since found a lower form at this site and charge.", "The film doesn't go back once this defect is undone, so its changes include a lasting rearrangement."], "atoms": [{"line": "O 1s of atom 120", "is": "the most changed O within 4 Å", "neighbours_(and_how_many_O_each_metal_has)": "Ga at 1.88 Å (4 O), In at 2.06 Å (4 O), In at 2.23 Å (6 O)", "from_the_defect_Å": 1.68, "in_the_perfect_film": "Ga at 1.97 Å (5 O), In at 2.13 Å (7 O), In at 2.17 Å (5 O), Zn at 2.40 Å (5 O)", "moved_from_there_Å": 1.22, "initial-state_shift_in_r²SCAN_eV": 0.2, "of_which_the_change_from_the_perfect_film_eV": 0.84, "shift_with_the_hole_eV": {"r²SCAN": 0.2, "LAK": 0.26, "HSE06": 0.24}}, {"line": "In 3d of atom 3", "is": "the most changed metal within 4 Å", "neighbours": "O at 2.11, 2.15, 2.23, 2.23, 2.29 and 2.36 Å; nearest metal Ga at 3.15 Å", "from_the_defect_Å": 3.82, "in_the_perfect_film": "O at 2.13, 2.14, 2.15, 2.28, 2.34, 2.35 and 2.58 Å; nearest metal Zn at 3.14 Å", "moved_from_there_Å": 0.13, "initial-state_shift_in_r²SCAN_eV": 0.38, "of_which_the_change_from_the_perfect_film_eV": 0.44, "shift_with_the_hole_eV": {"r²SCAN": 0.35, "LAK": 0.41, "HSE06": 0.32}}], "other_atoms_within_4_Å": {"columns": "the atom (and its neighbours), its distance from the defect in Å, its initial-state shift in r²SCAN, and the change in that from the perfect film, in eV", "rows": ["Ga 36 (4 O, was 5 O) 1.89 -0.07 0.11", "Zn 47 (4 O) 1.98 -0.02 0.10", "O 156 (InGaZn2) 2.15 0.47 0.01", "In 1 (4 O, was 5 O) 2.61 0.37 0.40", "O 106 (InGaZn) 2.76 0.31 0.11", "O 102 (GaZn3) 2.85 0.47 -0.04", "O 93 (InGa2, was In2Ga2) 3.16 0.25 0.03", "O 97 (In2Ga) 3.16 0.22 0.23", "O 110 (GaZn2, was GaZn3) 3.25 -0.27 0.08", "Ga 34 (4 O) 3.25 0.30 -0.02", "Ga 32 (4 O) 3.29 0.02 -0.04", "O 107 (In2Zn2, was In2Zn) 3.46 -0.25 0.39", "Zn 58 (5 O, was 4 O) 3.53 0.04 -0.15", "Zn 65 (4 O) 3.63 -0.12 0.27", "O 155 (InZn3) 3.74 -0.48 -0.06", "O 146 (InGaZn) 3.85 0.08 0.34", "O 78 (In2Zn) 3.86 -0.12 -0.24", "O 142 (InZn2) 3.87 -0.18 0.08", "O 87 (In3Zn) 3.89 0.50 0.23", "Zn 62 (4 O) 3.98 -0.14 0.01", "O 139 (In3Ga) 3.98 1.02 0.15"]}, "initial-state_shifts_in_r²SCAN_of_the_cell's_90_O": {"mean_change_from_the_perfect_film_of_the_14_within_4_Å_eV": 0.15, "greatest_eV": {"here": 1.03, "at_the_same_sites_in_the_perfect_film": 1.16}, "number_over_+0.8_eV": {"here": 4, "at_the_same_sites_in_the_perfect_film": 4}}, "rough_addition_to_the_shifts_beside_the_defect_if_it_were_alone,_with_no_background_or_free_carriers,_as_a_point_charge_in_the_film's_calculated_static_permittivity_eV": 0.4, "mean_seconds_for_one_hole_on_16_vCPUs,_with_the_last_two_starting_from_r²SCAN's_orbitals": {"the start in PBEsol": 257, "r²SCAN": 436, "LAK": 600, "HSE06": 2848}, "run_times": ["r²SCAN ground state, with core levels and field gradients, in VASP, 2 runs (160 to 161 atoms): 564 to 589 s each on 16 vCPUs (AMD EPYC).", "single points with a core hole in r²SCAN, then LAK, then HSE06, in VASP, 2 runs (160 atoms): 4,078 to 4,206 s each on 16 vCPUs (AMD EPYC).", "LAK ground state, with core levels and field gradients, in VASP (160 atoms): 911 s on 16 vCPUs (Intel Xeon).", "HSE06 ground state, with core levels and field gradients, in VASP (160 atoms): 3,337 s on 16 vCPUs (AMD EPYC)."]}